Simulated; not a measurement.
{"formula": "WCl3", "space_group": "P1", "property": "lattice thermal conductivity", "of": {"temperature_K": 300}, "method": {"name": "the phonons' Boltzmann equation with three-phonon, four-phonon and isotope scattering but none by spins, and wave-like tunnelling between branches, on forces from r²SCAN+U+rVV10", "program": "The DFT code, phono3py 4.13 and FourPhonon 1.3, with our own scripts for the force constants", "known_error": "In our test of r²SCAN+rVV10 near 300 K on 14 crystals of layers or chains, and none of molecules, it was typically a factor of 1.4 from the measured value, and mostly too high. None of those was a metal or a magnet, or held hydrogen."}, "notes": ["The conductivity is a mean over directions, for the perfect lattice as it is at 0 K, whether or not that survives to this temperature.", "The force constants were fitted to the forces in 288 randomly displaced supercells, with Born charges found by perturbation theory with PBEsol+U, on the crystal as relaxed in that, with a U of 6.2 eV on W.", "Across weak bonds the value is the least sure: in three layered crystals, other random supercells moved it by 11 to 24%, and the ratio of the best direction to the worst by up to 37%.", "The forces are those of the ferrimagnetic state that was calculated, at 0 K. Heat that the spins carry is left out, and so is their scattering of phonons. That scattering would lower the lattice's part, above all where the spins are disordered. In our test at 300 K, MnF₂, MnO and MnTe, and NiO and Fe₂O₃ with a U, came out at 0.7 to 1.4 times their measured conductivities, but Cr₂O₃ at 3.4 times.", "The strongest bonds set the cubic forces' share, which says little of a loosely held atom.", "The carriers' medians are weighted by the heat that each mode carries, and that of the free path needn't be the product of the other two. These medians follow whichever modes still carry the heat, so more scattering can raise them.", "Branches are counted from the lowest at each wavevector.", "The phonons' mesh has 343 wavevectors, and a listed mode's share of the heat is that of all its equivalent wavevectors together. The modes nearest Γ also stand for the longer waves that the mesh misses, so their shares, and those of the lowest frequencies, depend on the mesh.", "Tunnelling between branches is in the conductivity, and is left out of the shares of the heat and of the medians.", "An element's sites are numbered in the order in which the structure lists them.", "The heat capacity and the diffusivity too are the vibrations' alone.", "Wavevectors q are in the reciprocal axes of the conventional cell.", "The values leave out spin–orbit coupling.", "The remaining notes are on the crystal's structure and ground state.", "Another structure of this formula may hold other molecules, as an isomer does, and then isn't a form of the same compound.", "The magnetic orders were compared without spin–orbit coupling, which is strong on W, and can change which is lowest.", "r²SCAN+U+rVV10 can choose the wrong magnetic order, or give one to a crystal that really has none.", "With a U, an order of the d orbitals can distort a crystal far more than it really does."], "caution": "Some of these results are doubtful; see the notes after them.", "structure": {"cell": {"a": 8.559, "b": 9.115, "c": 9.139, "alpha": 110.78, "beta": 108.31, "gamma": 107.91}, "sites": [["W", "1a", 0, 0, 0], ["W", "1a", 0.0461, 0.7204, 0.5332], ["W", "1a", 0.1936, 0.7728, 0.9102], ["W", "1a", 0.2856, 0.0974, 0.8578], ["W", "1a", 0.7646, 0.6262, 0.6714], ["W", "1a", 0.8642, 0.9548, 0.6257], ["Cl", "1a", 0.0667, 0.5657, 0.2779], ["Cl", "1a", 0.1312, 0.2196, 0.7077], ["Cl", "1a", 0.1881, 0.9204, 0.1853], ["Cl", "1a", 0.2296, 0.6006, 0.6622], ["Cl", "1a", 0.2783, 0.2735, 0.1198], ["Cl", "1a", 0.3324, 0.9644, 0.6084], ["Cl", "1a", 0.3673, 0.668, 0.0606], ["Cl", "1a", 0.4924, 0.3725, 0.5699], ["Cl", "1a", 0.4927, 0.0208, 0.0249], ["Cl", "1a", 0.5586, 0.3517, 0.9633], ["Cl", "1a", 0.5611, 0.7057, 0.5048], ["Cl", "1a", 0.6929, 0.0627, 0.4768], ["Cl", "1a", 0.7134, 0.755, 0.9189], ["Cl", "1a", 0.7667, 0.4461, 0.4079], ["Cl", "1a", 0.8212, 0.123, 0.8693], ["Cl", "1a", 0.864, 0.8038, 0.3484], ["Cl", "1a", 0.9234, 0.5072, 0.8225], ["Cl", "1a", 0.9761, 0.1508, 0.2535]], "relaxed_in": "r²SCAN+U+rVV10 (U = 3 eV on W)", "starting_structure": "a calculated one from the Materials Project"}, "values": {"conductivity_W_per_m_K": 0.91, "conductivity_by_axis_W_per_m_K": {"a": 1.0, "b": 0.88, "c": 0.9}, "principal_conductivities_W_per_m_K": [0.8, 0.9, 1.0], "isotopically_pure_conductivity_W_per_m_K": 0.93, "conductivity_in_100_nm_grains_W_per_m_K": 0.69, "conductivity_by_axis_within_one_100_nm_grain_W_per_m_K": {"a": 0.81, "b": 0.66, "c": 0.68}, "frequency_below_which_heat_is_carried_in_100_nm_grains_cm-1": {"50%": 25, "90%": 39}, "percent_of_heat_by_the_lowest_three_branches_in_100_nm_grains": 88, "lattice_thermal_diffusivity_mm2_per_s": 0.56, "isochoric_heat_capacity_MJ_per_m3_K": 1.63, "heat_carriers": {"median_free_path_nm": 31, "median_speed_km_per_s": 1.4, "median_lifetime_ps": 22, "percent_of_heat_capacity_that_carries_half_the_heat": 0.87}, "frequency_below_which_heat_is_carried_cm-1": {"50%": 24, "90%": 35}, "percent_of_heat_by_frequency_cm-1": {"0 to 15": 13, "15 to 20": 24, "20 to 25": 18, "25 to 30": 24, "30 to 35": 12, "35 to 40": 3, "40 to 45": 1, "45 to 50": 1, "over 50": 5}, "percent_of_heat_by_branch": {"1": 31, "2": 32, "3": 28, "4": 1, "5": 1, "6": 2, "7 to 72": 5}, "modes_that_carry_the_most_heat": [{"branch": 3, "at": "q = (0, 1/7, −1/7)", "equivalent_wavevectors": 2, "frequency_cm-1": 16, "speed_km_per_s": 2.4, "lifetime_ps": 34, "percent_of_heat": 1.8}, {"branch": 3, "at": "q = (0, 1/7, 0)", "equivalent_wavevectors": 2, "frequency_cm-1": 16, "speed_km_per_s": 2.4, "lifetime_ps": 35, "percent_of_heat": 1.8}, {"branch": 3, "at": "q = (0, 0, 1/7)", "equivalent_wavevectors": 2, "frequency_cm-1": 16, "speed_km_per_s": 2.4, "lifetime_ps": 29, "percent_of_heat": 1.5}, {"branch": 3, "at": "q = (1/7, 0, −1/7)", "equivalent_wavevectors": 2, "frequency_cm-1": 16, "speed_km_per_s": 2.3, "lifetime_ps": 26, "percent_of_heat": 1.3}, {"branch": 3, "at": "q = (1/7, 0, 0)", "equivalent_wavevectors": 2, "frequency_cm-1": 16, "speed_km_per_s": 2.3, "lifetime_ps": 25, "percent_of_heat": 1.2}, {"branch": 3, "at": "q = (1/7, −1/7, 0)", "equivalent_wavevectors": 2, "frequency_cm-1": 16, "speed_km_per_s": 2.3, "lifetime_ps": 22, "percent_of_heat": 1.1}, {"branch": 3, "at": "q = (1/7, −1/7, 1/7)", "equivalent_wavevectors": 2, "frequency_cm-1": 20, "speed_km_per_s": 2.0, "lifetime_ps": 31, "percent_of_heat": 0.9}, {"branch": 2, "at": "q = (0, 0, 1/7)", "equivalent_wavevectors": 2, "frequency_cm-1": 10, "speed_km_per_s": 1.6, "lifetime_ps": 37, "percent_of_heat": 0.9}], "heat_capacity_weighted_anharmonic_linewidth_percent_of_frequency": 1.3, "cubic_forces_at_classical_thermal_displacements_percent_of_harmonic": 16, "four_phonon_percent_of_heat_carrying_phonons_scattering": 14, "tunnelling_percent_of_conductivity": 9}, "ground_state": {"method": "r²SCAN+U+rVV10", "program": "dft", "energy_above_hull_meV_per_atom": 253, "magnetic_order": "ferrimagnetic"}, "notes_on_the_results": {"notes": ["Those differ slightly, which adds to the error of any difference between the runs, and can by itself fail a check.", "The direction of the lowest principal value lies 25° from the normal to a and c.", "The conductivity would be 19% higher without four-phonon scattering, and 1% lower in the relaxation-time approximation.", "Our own correction for the longest sound waves, which phono3py's mesh samples poorly, gives 11% of the conductivity.", "The grains' walls are taken to scatter every phonon. The conductivity in grains includes 0.08 W/(m K) of tunnelling, which was calculated again with the walls' scattering added to the modes' widths. The values by axis within one grain include tunnelling.", "Tunnelling isn't calculated again for the mean values without four-phonon scattering and with one isotope of each element, but is held at 0.08 W/(m K).", "By the fitted force constants, the lowest optical mode at Γ is 44 cm⁻¹, with 58% of its kinetic energy on Cl and 42% on W (11% on W1 and 11% on W2); and the lowest mode of the waves that double the cell, at q = (0, 1/2, 0), is 19 cm⁻¹, moving the atoms mostly along a, with 64% of its kinetic energy on W (12% on W3 and 11% on W1) and 36% on Cl. Under 40 cm⁻¹ the fit can be off by tens of cm⁻¹, and can hide a weak instability. A mode can be low because its atoms are heavy, so these shares needn't show which atom is held most loosely.", "A separate calculation of its harmonic spectrum, by frozen waves, found no imaginary mode at its own wavevectors.", "The remaining notes are on the crystal's structure and ground state.", "The crystal's relaxation began in space group R-3 with 24 atoms in the primitive cell, and didn't keep that symmetry.", "The crystal lies 253 meV per atom above another structure of this formula, in space group R-3.", "Its opposed W moments are equal, as in an antiferromagnet, and it counts as ferrimagnetic only because no symmetry relates their sites.", "The gap in r²SCAN+U+rVV10 may be too narrow, but a U on Mo or W can also open a gap in a crystal that is really a metal.", "A U works against bonds between atoms of Mo or W, and favours moments in their place: in our tests with r²SCAN, it removed the pairs of MoO₂'s measured structure, and took the real La₂Mo₂O₇ from 9 to 67 meV per atom above the hull. Here such atoms have moments and lie near enough to bond, so those moments, the structure and any gap may be false, and the crystal may seem more stable than it is."]}, "run_times": {"this_property": ["Drawing of randomly displaced supercells: 6 s on 4 vCPUs (AMD EPYC).", "r²SCAN+U+rVV10 single point, 296 runs (spin-polarised): from 24 s (72 atoms, 4 k-points) to 20 min (120 atoms, 4 k-points) on 16 vCPUs, summing to 11 h.", "r²SCAN+U+rVV10 single point, 2 runs (72 atoms, 4 k-points, spin-polarised): 33 to 37 min each on 16 vCPUs (AMD EPYC).", "r²SCAN+U+rVV10 single point, 2 runs (120 atoms, 4 k-points, spin-polarised): 64 to 69 min each on 32 vCPUs (Intel Xeon).", "r²SCAN+U+rVV10 single point, with its SCF unconverged, 2 runs (120 atoms, 4 k-points, spin-polarised): 87 to 92 min each on 16 vCPUs (AMD EPYC).", "PBEsol+U single point, 2 runs (24 atoms, 3×3×3 k-mesh, spin-polarised): 17 to 22 s each on 16 vCPUs (AMD EPYC).", "PBEsol+U single point, 2 runs (24 atoms, 12 k-points, spin-polarised, light settings): 21 to 23 s each on 4 vCPUs.", "PBEsol+U search for the lowest filling of the orbitals, 2 runs (24 atoms, 8 k-points, spin-polarised, light settings): 51 s to 2.9 min each on 4 vCPUs (AMD EPYC).", "PBEsol+U relaxation, 3 runs (24 atoms, spin-polarised): from 61 s (80 k-points, 2 steps) to 98 s (3×3×3 k-mesh, 14 steps) on 16 vCPUs, summing to 3.7 min.", "PBEsol+U single point with band energies, 2 runs (24 atoms, 80 k-points, spin-polarised): 76 s (bands at 82 k-points) and 2.1 min (bands at 24 k-points) on 16 vCPUs.", "PBEsol+U DFPT permittivity and Born charges with their ground state (24 atoms, 48 k-points, 4×4×4 k-mesh for the field's response in a reduced basis, spin-polarised): 9.1 min on 32 vCPUs (Intel Xeon).", "phono3py and FourPhonon, phonon Boltzmann transport with three-phonon scattering and randomly sampled four-phonon processes, after a fit of force constants to given forces (24 atoms, 343 three-phonon q-points): 98 min on 16 vCPUs (Intel Xeon).", "Together these used 353 vCPU-hours."]}}